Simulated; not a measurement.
{"formula": "Np(HPO3)2", "space_group": "P-3m1", "property": "orbital make-up of the electronic states", "method": {"name": "r²SCAN+rVV10, with Löwdin's projections of the states", "program": "our DFT code", "known_error": "In our tests on 61 crystals, our DFT code and VASP agreed within 0.05 eV on a centre and 1 point on a share nine times in ten, but another choice of orbitals often changes a share by 10 to 60% of itself, and typically moves a centre by 0.1 eV, or by 0.3 for an early metal's d and 0.7 for a metal's p."}, "notes": ["Our DFT code projects the states on free atoms' orbitals, made orthogonal by Löwdin's method, and our own script averages over energy, so counts and shares are approximate.", "A shell's centre is the mean energy of the middle 80% of its filled states, over all its element's atoms, and its marks are the means around their 10% and 90% points. Its count includes its share of the bonds, so a formally empty shell has one too.", "What a shell has below the lowest energy that is counted, as in the 2s bands of N, O and F, is left out, so its count can be short.", "Energies are from the valence-band top, and states are counted down to −12 eV. A shell may have gaps between its marks, so its centre is a mean and needn't be a level. Weight in a distant band can pull a mark far out, and the centre too.", "In reality the 5f states of Np are much changed by spin–orbit coupling and by correlation, which are left out, so their figures are only a rough guide.", "The shares of the highest filled and the lowest empty state are means over any states that are degenerate with them. Those within 0.3 eV can differ, since a flatter band nearby can outweigh that state.", "The rest of the states lies in shells that aren't named, such as most elements' outer s, or in no orbital, as between the atoms. Most metals' empty p shells aren't projected on, so their neighbours' counts and shares take in part of that weight.", "The d shell of Np is wide enough to take in part of the neighbours' states, so its weight in the filled states can be too high.", "The remaining notes are on the crystal's structure and ground state.", "A partly filled 5f shell has several states in r²SCAN, and a calculation can end in one that is up to 0.1 eV per atom above the lowest, with another gap and another ranking of the magnetic orders.", "The ground state's moments on neptunium are the spins alone, without the orbital moments that spin–orbit coupling brings. The real moments on neptunium, and their order, may be quite different, or they may vanish.", "r²SCAN puts the filled 5f levels of neptunium too high and the empty ones too low, so the real gap may be much wider than r²SCAN's, as it was by 1.5 to 2 eV in our tests of three dioxides.", "r²SCAN+rVV10 can choose the wrong magnetic order, or give one to a crystal that really has none."], "caution": "The crystal's structure or ground state is in some doubt; see the notes after the results.", "values": {"filled_shells": {"Np 6d": {"electrons_per_atom": 1.4, "centre_eV": -5.12, "lower_mark_eV": -8.6, "upper_mark_eV": -2.9}, "Np 5f": {"electrons_per_atom": 3.7, "centre_eV": -1.0, "lower_mark_eV": -4.4, "upper_mark_eV": -0.2}, "H 1s": {"electrons_per_atom": 1.0, "centre_eV": -5.25, "lower_mark_eV": -9.6, "upper_mark_eV": -2.6}, "P 3p": {"electrons_per_atom": 1.4, "centre_eV": -6.59, "lower_mark_eV": -8.3, "upper_mark_eV": -4.6}, "O 2p": {"electrons_per_atom": 4.9, "centre_eV": -4.05, "lower_mark_eV": -7.3, "upper_mark_eV": -2.2}}, "shares_within_0.3_eV_of_the_valence_band_top_percent": {"Np 5f": 82, "O 2p": 16, "the rest": 1}, "shares_within_0.3_eV_of_the_conduction_band_bottom_percent": {"Np 5f": 92, "O 2p": 4, "P 3p": 1, "the rest": 3}, "shares_of_the_highest_filled_state_percent": {"Np 5f": 72, "O 2p": 27, "the rest": 1}, "shares_of_the_lowest_empty_state_percent": {"Np 5f": 90, "O 2p": 3, "H 1s": 2, "P 3p": 1, "the rest": 5}, "other_spins_edge_below_the_valence_band_top_eV": 1.62, "other_spins_edge_above_the_conduction_band_bottom_eV": 0.41, "top_and_bottom_have_opposite_spins": false}, "structure": {"cell": {"a": 5.715, "c": 5.236}, "sites": [["Np", "1a", 0, 0, 0], ["H", "2d", "1/3", "2/3", 0.5902], ["P", "2d", "1/3", "2/3", 0.3232], ["O", "6i", 0.1859, 0.8141, 0.2386]], "relaxed_in": "r²SCAN+rVV10", "starting_structure": "a calculated one, made by putting other elements into a structure from the Materials Project or the Crystallography Open Database and relaxing it with the learned potential PET-OMat"}, "ground_state": {"method": "r²SCAN+rVV10", "program": "our DFT code", "energy_above_hull_meV_per_atom": null, "magnetic_order": "ferromagnetic", "kind_of_order_is_decided_in_this_method": false}, "notes_on_the_results": {"notes": ["The remaining notes are on the crystal's structure and ground state.", "The magnetic order is undecided, since the lowest states are too close to rank with confidence.", "The crystal's relaxation moved far from the starting structure.", "The gap can differ in other magnetic orders that lie close in energy.", "The f electrons can settle in several states here, and a plain start needn't reach the lowest. So after a first relaxation and search of the magnetic orders, our DFT code searched for it, on coarse settings and with no symmetry imposed. The r²SCAN+rVV10 structure and order were then found again, starting from that search's orbitals, which have less symmetry than the structure that is given, as the final ones may. A lower state may still exist, as in a larger cell. The crystal isn't compared with competing phases, since their orbitals weren't searched in that way. The ground state wasn't run with spin–orbit coupling."]}, "run_times": {"this_property": ["Our DFT code, r²SCAN+rVV10 single point with density of states (11 atoms, 5×5×5 k-mesh, 11×11×11 k-mesh for the density of states, spin-polarised): 1.9 min on 16 vCPUs (Intel Xeon)."]}}